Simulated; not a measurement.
{"formula": "Tl3SbS3", "space_group": "R3m", "property": "refractive index and optical absorption", "method": {"name": "r²SCAN with spin–orbit coupling, by independent particles, with the shift that would give HSE06's gap without the coupling, and without excitons, local fields or phonons", "program": "dft", "known_error": "In our tests it missed 15 measured gaps of compounds of Tl, Pb or Bi by 0.4 eV on average, mostly too low, and eight refractive indices were 4% too high."}, "notes": ["Each transition is smeared by 0.1 eV, which limits how well an onset is placed.", "Local fields, which are strong in a molecule or a molecular ion, would lower the index most along its bonds, and can halve the birefringence.", "The remaining notes are on the crystal's structure and ground state.", "The gap in r²SCAN+rVV10 is typically 20 to 30% too narrow, by our tests.", "With spin–orbit coupling a gap in r²SCAN+rVV10 is usually too narrow, so it needn't be nearer the real one than the gap without."], "caution": "Some of these results are doubtful; see the notes after them.", "values": {"refractive_index_at_long_wavelengths": 3.08, "electronic_permittivity": 9.46, "refractive_index_at_589_nm": 3.7, "refractive_index_at_589_nm_by_polarisation": {"across c": 3.76, "along c": 3.58}, "birefringence_at_long_wavelengths": 0.207, "birefringence_at_589_nm": 0.174, "abbe_number": null, "onset_of_direct_absorption_at_1_per_μm_eV": 1.82, "onset_above_band_gap_eV": 0.2, "onset_of_direct_absorption_at_10_per_μm_eV": 2.29, "direct_absorption_at_589_nm_per_μm": 8.3, "efficiency_of_an_ideal_solar_cell_0.5_μm_thick_by_direct_absorption_percent": 22.6}, "structure": {"cell": {"a": 9.525, "c": 7.39}, "sites": [["Tl", "9b", 0.128, 0.872, 0], ["Sb", "3a", 0, 0, 0.5694], ["S", "9b", 0.13, 0.87, 0.411]], "relaxed_in": "r²SCAN+rVV10", "starting_structure": "a calculated one from the Materials Project"}, "ground_state": {"method": "r²SCAN+rVV10", "program": "dft", "energy_above_hull_meV_per_atom": 0, "magnetic_order": "none"}, "notes_on_the_results": {"notes": ["Every transition is moved up by 0.30 eV, which without the coupling would make the least direct gap 1.93 eV, as in HSE06. The coupling narrows r²SCAN's least direct gap by 0.11 eV, to 1.52 eV, which the shift makes 1.82 eV. It narrows r²SCAN's band gap by 0.32 eV, and the same change turns the 1.93 eV in HSE06 into 1.61 eV.", "The polarisations' onsets lie close together: their spread, from where one reaches 1 per μm to where all do, is 0.06 eV.", "Up to 9 eV, the mean ε₂, smoothed, has a peak of 14 at 3.5 eV.", "Light of 589 nm lies above the direct gap, so the index there is the real part of a complex one, which we haven't tested and which can change fast with the wavelength. The mean index rises by 0.1856 from 656 to 486 nm, for an Abbe number of 14.5, which doesn't count, since the crystal absorbs at or near those wavelengths.", "Sunlight (AM1.5G) offers 25.0 mA/cm² above the band gap of 1.61 eV, of which a film 500 nm thick on a mirror, with no reflection at its front, absorbs 18.8 by direct transitions. With only the radiative loss of a perfect absorber with that gap, a film's efficiency would be 22.6%.", "Without the coupling, by the same functional and shift, absorption would reach 1 per μm at 1.96 eV, which is 0.03 eV above its band gap of 1.93 eV; the spread between polarisations would be 0.12 eV; at 589 nm the absorption would be 5.0 per μm and the index 3.67; a film's efficiency would be 23.3%."]}, "run_times": {"this_property": ["r²SCAN single point, 2 runs (7 atoms): 7 s (54 k-points) and 9 s (6×6×6 k-mesh) on 4 vCPUs (AMD EPYC).", "r²SCAN single point with band energies, 3 runs (7 atoms, 54 k-points): from 7 s (bands at 12 k-points) to 13 s (bands at 62 k-points) on 4 vCPUs (AMD EPYC), summing to 32 s.", "HSE06 single point with band energies (7 atoms, 54 k-points, bands at 4 k-points): 22 s on 16 vCPUs (AMD EPYC).", "r²SCAN+SOC single point with band energies (7 atoms, 54 k-points, with a search for the band edges over many further k-points): 10 s on 16 vCPUs (AMD EPYC).", "r²SCAN+SOC single point with independent-particle optics (7 atoms, 5×5×5 k-mesh, 20×20×20 k-mesh for the optics, 72 empty bands): 26 min on 16 vCPUs (AMD EPYC).", "r²SCAN single point with independent-particle optics (7 atoms, 5×5×5 k-mesh, 20×20×20 k-mesh for the optics, 36 empty bands): 1.7 min on 16 vCPUs (AMD EPYC).", "r²SCAN single point with independent-particle optics (7 atoms, 100 k-points, 36 empty bands): 1.7 min on 4 vCPUs (AMD EPYC).", "Together these used 7.8 vCPU-hours."]}}